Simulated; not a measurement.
{"material": "amorphous SiO₂/largely crystalline HfO₂ with an oxide layer of 75% Ge and 25% Sc", "family": "dipole layers between amorphous silica and largely crystalline hafnia", "design": {"dopant": "Ge", "codopant": "Sc", "share": 25}, "added_cations_1e14_per_cm2": {"Ge": 5.44, "Sc": 1.81}, "method": "Learned potentials made this structure. NEP89 quenched the two films, and PET-MAD relaxed them, and then, with every mass set to 25 u, melted the middle of the stack at 5000 K, held it at 3200 K for 4.5 ps, cooled it to 1400 K in 9 ps and then to 100 K, and relaxed it. r²SCAN at 500 eV (PAW, Γ point, dipole correction) then relaxed it for up to 12 steps, towards 0.12 eV/Å. Atoms tagged 0 stayed where the potentials put them, and those tagged 2 moved as one body. The undoped stacks' and crystalline oxides' values were calculated beforehand in the DFT code, with the same PAW files. A threshold shift is the vacuum step of a blank, which is the same stack with a layer of HfO₂, less this stack's.", "check_against_measurements": "This method missed its check: for six elements, differences between mean shifts were 0.32 V off, where 0.25 was allowed and predicting no change gives 0.44. That supports a large change's direction, and not its size. The other quantities are unchecked. No measured shift was compared for Ge. Measured with Sc alone, in other stacks: −0.05 V for a whole film of its oxide, with fixed charge taken out (Adachi et al., ECS Transactions 11(4), 157, 2007).", "limits": "There is no silicon channel, gate metal or fixed charge, and the layer was put at the interface by hand. The potentials have no explicit long-range electrostatics. PET-MAD's energies favour large dipoles more than r²SCAN's do, so it probably exaggerates differences between layers. The slab's free faces can set its gap. The melt's height is fixed by an assumed volume for each oxide, which the added thickness mostly repeats.", "note": "This is one small glass. Its step scatters from glass to glass by 0.6 to 1.2 V, depending on the layer, so only the mean of many is a prediction. A state's shares are as the DFT code divides it among the atoms, and another division would give other shares.", "zero_of_the_shifts": "The blank only adds HfO₂ to HfO₂, which should shift nothing, yet its vacuum step lies 0.26 ± 0.05 V from that of the stack with no layer, for an unknown cause. So the zero of these shifts is unsure by about that much, and those from the blank were mostly more negative than the measured ones. This layer's mean shift is negative from the blank and positive from the stack with no layer, so the calculation doesn't show which way it moves a threshold.", "threshold_shift_of_all_cells_V": {"mean": -0.176, "standard_error": 0.079, "cells": 125, "mean_from_the_stack_with_no_layer": 0.093}, "r2SCAN": {"vacuum_step_hafnia_less_silica_eV": -1.32, "slab_gap_eV": 4.139, "highest_filled_state_shares": {"O": 0.95, "Si": 0.0, "Hf": 0.05, "Ge": 0.0, "Sc": 0.0}, "lowest_empty_state_shares": {"O": 0.59, "Si": 0.02, "Hf": 0.16, "Ge": 0.22, "Sc": 0.01}, "threshold_shift_V": -0.361, "largest_force_left_eV_per_angstrom": 0.099, "dopants": {"Ge": {"effective_coordination_number": 4.22, "oxygen_bond_angstrom": 1.777, "share_of_its_oxygens_on_Si": 0.25, "share_of_its_oxygens_on_Hf": 0.75}, "Sc": {"effective_coordination_number": 4.19, "oxygen_bond_angstrom": 1.991, "share_of_its_oxygens_on_Si": 0.67, "share_of_its_oxygens_on_Hf": 0.44}}, "Si_O_Si_bridges": 41, "oxygens_on_one_Si": 14, "O_O_bonds": 0}, "structure_from_the_learned_potentials": {"cell_angstrom": [10.5, 10.5, 29.0], "elements": "O O Si O O Si O Si Si O O O Si O O O O O O O O O O Si O O O O O Si Si O Si Si O O O O Si O O O O Si Si O Si Si Si O O Si Si O Si O O O Si O O O Si O Si O O Si O O O Si O O Hf O O O Hf O Hf O O O O O O Hf O O Hf O O O O O Hf O Hf O Hf O Hf O Hf Hf O Hf Hf Hf O Hf O O Hf O O Hf O Hf O Hf O O O O O O O O Hf Hf O Hf O O O O Hf O Hf O O O O O Ge O Sc O O Ge O Ge O O Ge O O O O O O Ge Sc Ge O", "tags": "10111001000001111011110001100110010111100010001010000010110100100001101012122121121112211211112112221122221222212121212211221221111211122221121211111111111111111111111", "positions_angstrom": [[7.805, 9.071, 11.363], [4.267, 9.809, 8.765], [2.659, 2.749, 10.395], [9.454, 4.401, 14.249], [1.573, 2.046, 11.377], [1.011, 0.326, 6.717], [6.202, 9.382, 6.844], [6.572, 1.825, 13.077], [4.406, 6.244, 7.186], [1.91, 1.123, 5.616], [3.037, 5.492, 7.577], [6.726, 3.792, 5.156], [10.164, 8.204, 6.605], [1.09, 6.687, 10.177], [3.852, 3.916, 13.996], [2.071, 2.047, 15.167], [8.669, 3.736, 11.445], [7.624, 4.59, 7.575], [2.433, 7.912, 12.251], [7.682, 0.947, 13.765], [3.774, 3.497, 11.32], [3.389, 1.53, 9.626], [8.337, 10.475, 7.835], [10.288, 6.881, 9.146], [7.386, 8.302, 8.883], [2.0, 3.822, 9.355], [9.13, 7.01, 10.25], [5.408, 3.419, 7.438], [9.9, 5.67, 8.14], [1.338, 0.455, 11.681], [5.207, 8.322, 14.558], [10.489, 1.35, 7.423], [3.357, 1.663, 6.143], [1.449, 6.685, 11.768], [8.288, 2.269, 6.503], [0.13, 6.816, 12.721], [2.215, 10.482, 12.993], [1.203, 8.495, 14.498], [7.775, 7.876, 10.348], [9.252, 4.658, 5.653], [2.946, 2.609, 7.424], [0.332, 9.541, 5.992], [3.719, 8.948, 14.443], [2.288, 4.052, 7.752], [7.985, 3.82, 6.184], [8.599, 2.178, 9.139], [7.743, 2.796, 10.437], [4.647, 9.438, 7.224], [2.886, 0.042, 9.213], [0.233, 6.815, 5.97], [1.908, 10.267, 7.942], [6.268, 4.406, 8.428], [8.918, 1.454, 7.741], [4.84, 5.424, 5.82], [10.297, 7.63, 14.087], [10.433, 8.205, 8.219], [2.01, 10.058, 10.476], [6.575, 3.776, 9.855], [7.622, 9.087, 7.498], [6.602, 6.778, 10.703], [4.16, 0.255, 6.37], [5.475, 5.844, 8.395], [3.608, 4.56, 12.517], [4.175, 7.852, 6.976], [10.364, 5.351, 6.608], [8.543, 8.26, 6.445], [1.026, 4.237, 6.751], [2.432, 8.973, 13.485], [5.745, 8.242, 13.024], [4.233, 2.712, 5.226], [6.916, 1.787, 11.438], [5.255, 3.833, 5.842], [8.448, 6.104, 18.016], [6.761, 0.667, 23.783], [7.569, 2.277, 19.757], [6.764, 4.167, 23.793], [1.51, 0.665, 23.784], [5.688, 0.492, 20.133], [2.805, 9.408, 23.415], [0.127, 3.783, 16.59], [6.96, 5.807, 19.698], [9.531, 2.415, 22.024], [3.518, 10.034, 18.984], [6.174, 9.373, 15.303], [4.755, 0.839, 16.851], [9.202, 7.667, 23.836], [6.809, 5.914, 21.831], [3.989, 2.188, 15.186], [5.397, 4.432, 20.231], [6.806, 9.417, 21.826], [9.274, 5.142, 16.227], [5.902, 2.416, 18.571], [5.427, 5.966, 18.181], [5.643, 7.713, 20.193], [6.81, 2.424, 21.829], [0.442, 6.591, 18.007], [1.081, 2.44, 19.526], [1.558, 5.911, 21.831], [2.808, 2.411, 23.417], [6.762, 7.668, 23.785], [7.167, 9.27, 19.756], [0.496, 4.261, 20.18], [8.057, 9.414, 23.41], [4.278, 9.41, 22.024], [0.144, 0.665, 22.31], [8.058, 2.413, 23.414], [5.946, 9.116, 18.026], [8.058, 5.914, 23.417], [2.806, 5.909, 23.419], [0.143, 7.664, 22.311], [3.951, 7.661, 23.842], [4.428, 7.739, 18.454], [3.956, 4.159, 23.843], [8.333, 0.371, 19.922], [5.392, 7.661, 22.314], [0.276, 7.735, 20.155], [4.28, 5.912, 22.031], [9.626, 0.364, 17.993], [1.509, 7.661, 23.786], [0.147, 4.164, 22.314], [7.344, 4.766, 15.947], [1.775, 9.362, 19.696], [9.202, 0.662, 23.835], [9.529, 9.415, 22.018], [8.005, 4.173, 19.903], [3.95, 0.656, 23.837], [1.56, 2.421, 21.83], [2.858, 7.562, 19.754], [10.266, 6.772, 15.478], [2.759, 4.864, 18.644], [5.727, 4.931, 14.94], [5.397, 4.164, 22.318], [0.789, 9.398, 17.934], [4.556, 4.059, 18.47], [0.645, 0.559, 20.152], [4.282, 2.414, 22.03], [1.556, 9.412, 21.828], [9.206, 4.162, 23.837], [5.392, 0.662, 22.312], [7.651, 0.64, 17.276], [1.541, 5.95, 19.677], [1.513, 4.164, 23.792], [5.244, 6.826, 15.178], [9.53, 5.914, 22.027], [4.844, 5.618, 12.619], [9.988, 0.928, 16.074], [4.537, 1.042, 18.848], [2.218, 5.329, 12.23], [1.282, 7.939, 16.638], [7.366, 5.899, 13.325], [4.739, 3.713, 16.323], [9.444, 7.388, 18.817], [6.736, 3.451, 13.512], [6.156, 6.724, 12.328], [8.172, 7.469, 20.136], [9.55, 2.242, 18.86], [0.685, 2.167, 16.224], [3.386, 2.353, 19.169], [10.314, 0.152, 11.921], [3.124, 7.712, 16.984], [5.097, 1.486, 13.691], [1.335, 1.604, 17.765], [9.061, 8.58, 14.005], [8.268, 4.346, 13.051], [8.672, 10.056, 12.789], [6.263, 10.322, 16.734], [8.784, 8.933, 18.238]]}, "structure_after_r2SCAN": {"cell_angstrom": [10.5, 10.5, 29.0], "elements": "O O Si O O Si O Si Si O O O Si O O O O O O O O O O Si O O O O O Si Si O Si Si O O O O Si O O O O Si Si O Si Si Si O O Si Si O Si O O O Si O O O Si O Si O O Si O O O Si O O Hf O O O Hf O Hf O O O O O O Hf O O Hf O O O O O Hf O Hf O Hf O Hf O Hf Hf O Hf Hf Hf O Hf O O Hf O O Hf O Hf O Hf O O O O O O O O Hf Hf O Hf O O O O Hf O Hf O O O O O Ge O Sc O O Ge O Ge O O Ge O O O O O O Ge Sc Ge O", "tags": "10111001000001111011110001100110010111100010001010000010110100100001101012122121121112211211112112221122221222212121212211221221111211122221121211111111111111111111111", "positions_angstrom": [[7.746, 9.012, 11.395], [4.267, 9.809, 8.765], [2.605, 2.674, 10.377], [9.464, 4.118, 14.168], [1.556, 1.934, 11.386], [1.011, 0.326, 6.717], [6.202, 9.382, 6.844], [6.517, 1.678, 12.961], [4.406, 6.244, 7.186], [1.91, 1.123, 5.616], [3.037, 5.492, 7.577], [6.726, 3.792, 5.156], [10.164, 8.204, 6.605], [1.108, 6.616, 10.122], [3.778, 3.723, 13.944], [2.015, 1.755, 15.081], [8.642, 3.628, 11.414], [7.624, 4.59, 7.575], [2.431, 7.778, 12.203], [7.644, 0.85, 13.683], [3.769, 3.375, 11.269], [3.348, 1.485, 9.595], [8.337, 10.475, 7.835], [10.288, 6.881, 9.146], [7.386, 8.302, 8.883], [1.97, 3.778, 9.35], [9.154, 7.045, 10.259], [5.408, 3.419, 7.438], [9.9, 5.67, 8.14], [1.344, 0.334, 11.694], [5.203, 8.109, 14.462], [10.489, 1.35, 7.423], [3.357, 1.663, 6.143], [1.457, 6.556, 11.709], [8.288, 2.269, 6.503], [0.12, 6.638, 12.634], [2.222, 10.321, 12.999], [1.174, 8.265, 14.437], [7.76, 7.845, 10.347], [9.252, 4.658, 5.653], [2.946, 2.609, 7.424], [0.332, 9.541, 5.992], [3.702, 8.729, 14.434], [2.288, 4.052, 7.752], [7.985, 3.82, 6.184], [8.599, 2.178, 9.139], [7.7, 2.738, 10.401], [4.647, 9.438, 7.224], [2.875, -0.006, 9.215], [0.233, 6.815, 5.97], [1.908, 10.267, 7.942], [6.268, 4.406, 8.428], [8.918, 1.454, 7.741], [4.84, 5.424, 5.82], [10.262, 7.414, 14.007], [10.433, 8.205, 8.219], [2.022, 9.972, 10.473], [6.55, 3.754, 9.848], [7.622, 9.087, 7.498], [6.654, 6.669, 10.658], [4.16, 0.255, 6.37], [5.475, 5.844, 8.395], [3.601, 4.41, 12.481], [4.175, 7.852, 6.976], [10.364, 5.351, 6.608], [8.543, 8.26, 6.445], [1.026, 4.237, 6.751], [2.418, 8.796, 13.466], [5.646, 8.028, 12.908], [4.233, 2.712, 5.226], [6.869, 1.684, 11.336], [5.255, 3.833, 5.842], [8.372, 5.691, 17.89], [6.712, 0.189, 23.601], [7.52, 1.772, 19.527], [6.715, 3.688, 23.611], [1.46, 0.187, 23.602], [5.644, 0.027, 19.934], [2.756, 8.929, 23.232], [0.051, 3.365, 16.5], [6.903, 5.354, 19.524], [9.482, 1.937, 21.842], [3.478, 9.562, 18.8], [6.22, 9.182, 15.12], [4.69, 0.46, 16.697], [9.153, 7.189, 23.654], [6.76, 5.435, 21.649], [3.929, 1.923, 15.027], [5.295, 4.026, 20.058], [6.756, 8.939, 21.644], [9.289, 4.813, 16.14], [5.769, 1.995, 18.451], [5.37, 5.511, 17.981], [5.593, 7.255, 19.994], [6.761, 1.945, 21.647], [0.345, 6.102, 17.818], [1.065, 1.997, 19.369], [1.508, 5.433, 21.649], [2.758, 1.933, 23.235], [6.712, 7.19, 23.602], [7.13, 8.839, 19.581], [0.427, 3.795, 20.013], [8.008, 8.935, 23.228], [4.228, 8.931, 21.842], [0.094, 0.187, 22.128], [8.009, 1.935, 23.232], [5.902, 8.689, 17.814], [8.009, 5.436, 23.234], [2.757, 5.431, 23.237], [0.094, 7.186, 22.128], [3.902, 7.183, 23.659], [4.398, 7.299, 18.265], [3.906, 3.681, 23.661], [8.325, -0.105, 19.854], [5.342, 7.183, 22.131], [0.231, 7.263, 19.971], [4.231, 5.433, 21.848], [9.654, -0.076, 17.865], [1.46, 7.183, 23.604], [0.097, 3.686, 22.132], [7.353, 4.47, 15.813], [1.752, 8.889, 19.54], [9.153, 0.183, 23.653], [9.48, 8.937, 21.836], [7.887, 3.684, 19.706], [3.901, 0.178, 23.655], [1.511, 1.943, 21.648], [2.801, 7.075, 19.544], [10.229, 6.469, 15.334], [2.624, 4.321, 18.449], [5.699, 4.699, 14.908], [5.348, 3.685, 22.136], [0.778, 8.927, 17.788], [4.472, 3.625, 18.318], [0.623, 0.092, 19.962], [4.233, 1.936, 21.848], [1.507, 8.934, 21.645], [9.156, 3.684, 23.655], [5.342, 0.183, 22.129], [7.58, 0.301, 17.329], [1.473, 5.465, 19.486], [1.464, 3.686, 23.61], [5.3, 6.636, 15.121], [9.481, 5.436, 21.845], [4.881, 5.404, 12.592], [9.893, 0.506, 15.907], [4.458, 0.602, 18.676], [2.233, 5.208, 12.174], [1.261, 7.487, 16.498], [7.391, 5.74, 13.28], [4.743, 3.353, 16.197], [9.383, 6.964, 18.678], [6.667, 3.297, 13.426], [6.175, 6.528, 12.27], [8.121, 7.036, 19.998], [9.501, 1.777, 18.727], [0.586, 1.758, 16.078], [3.271, 1.876, 19.016], [10.326, -0.004, 11.941], [3.087, 7.16, 16.808], [5.042, 1.292, 13.517], [1.201, 1.103, 17.6], [9.023, 8.359, 13.962], [8.23, 4.169, 13.026], [8.684, 9.92, 12.831], [6.232, 10.001, 16.632], [8.752, 8.508, 18.069]]}, "run_times": ["melt and quench of 2 cells with the learned potential PET-MAD, 64 runs (167 atoms): 2,068 to 11,118 s each on 4 vCPUs (AMD EPYC, Intel Xeon).", "r²SCAN relaxation, 128 runs (167 atoms): 99 to 1,210 s each on 16 vCPUs (AMD EPYC, Intel Xeon).", "HSE06 single point, 4 runs (167 atoms): 429 to 736 s each on 16 vCPUs (AMD EPYC)."]}